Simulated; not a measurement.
{"formula": "GeSe", "space_group": "R-3m", "property": "band gap", "method": {"name": "HSE06, without phonons or spin–orbit coupling, but for the values that name the coupling", "program": "dft"}, "notes": ["HSE06's band edges were sought on its k-mesh, at points where the ground state's bands lie at or near their edges, and where its own levels pointed to a narrower gap. So a place that symmetry doesn't fix is usually taken from those bands, and is only rough.", "The change that spin–orbit coupling makes to the gap is from HSE06 made self-consistent with it.", "Coordinates of k are in the reciprocal axes of the conventional cell."], "caution": "The crystal's structure or ground state is in some doubt; see the notes after the results.", "values": {"band_gap_eV": 0.18, "gap_type": "indirect", "valence_top_at": "near k = (0.02, 0.02, 0)", "conduction_bottom_at": "near k = (0.42, 0, 0.91)", "least_direct_gap_eV": 0.45, "least_direct_gap_at": "Γ", "band_gap_with_spin_orbit_eV": 0.18, "least_direct_gap_with_spin_orbit_eV": 0.43}, "measured": ["Measured on GeSe (orthorhombic, Pnma): band gap 1.1 eV (indirect).", "Measured on GeSe (Pnma): band gap 1.08 eV (powder, optical reflectance).", "Measured on GeSe (orthorhombic, Pnma): band gap 1.16 eV.", "Measured on GeSe (orthorhombic layered, Pnma): smallest direct gap 1.21 eV (300 K, photoreflectance).", "Measured on GeSe (Pnma): smallest direct gap 1.15 eV (single crystal, room-temperature absorption)."], "structure": {"cell": {"a": 3.75, "c": 23.481}, "sites": [["Ge", "6c", 0, 0, 0.2079], ["Se", "6c", 0, 0, 0.4017]], "relaxed_in": "r²SCAN+rVV10", "starting_structure": "a calculated one from the Alexandria database"}, "ground_state": {"method": "r²SCAN+rVV10", "program": "dft", "energy_above_hull_meV_per_atom": 0, "band_gap_eV": 0.0, "magnetic_order": "none"}, "notes_on_the_results": {"notes": ["The remaining notes are on the crystal's structure and ground state.", "The ground state's bands, in r²SCAN+rVV10, touch or overlap only slightly, and that functional can close a real gap."], "on_the_method": {"known_error": "In our tests on 27 semiconductors to which it gave under 1 eV, HSE06 missed the measured gap by 0.2 eV on average."}}, "run_times": {"this_property": ["HSE06 single point with band energies, 2 runs (4 atoms, 196 k-points): 16 s (bands at 3 k-points) and 22 s (bands at 6 k-points) on 16 vCPUs (AMD EPYC).", "r²SCAN+SOC single point with band energies (4 atoms, 338 k-points, with a search for the band edges over many further k-points): 6 s on 16 vCPUs (AMD EPYC).", "HSE06+SOC single point with band energies, 2 runs (4 atoms, 196 k-points): 2.0 min (bands at 3 k-points) and 2.3 min (bands at 2 k-points) on 16 vCPUs (AMD EPYC).", "r²SCAN single point, 2 runs (4 atoms): 5 s (100 k-points) and 14 s (2,700 k-points) on 4 vCPUs (AMD EPYC).", "r²SCAN single point with band energies, 4 runs (4 atoms, 512 k-points): from 6 s (bands at 19 k-points) to 12 s (bands at 16 k-points) on 4 vCPUs (AMD EPYC), summing to 37 s.", "Together these used 84 vCPU-minutes."]}}